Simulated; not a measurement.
{"material": "monolayer BiOI on Ni(100)", "family": "contacts to monolayer semiconductors", "design": {"channel": "BiOI", "contact": "Ni", "face": "(100)"}, "system": "monolayer BiOI on Ni(100)", "channel": "BiOI", "contact": "Ni", "contact_structure": "fcc", "contact_face": "(100)", "method": "One unstrained sheet on a slab of the contact, relaxed in r²SCAN+rVV10 by our DFT code, with 0.1 eV of Gaussian smearing, from a structure that the learned potential PET-MAD had chosen and relaxed. The Fermi level and the electrostatic potential are from r²SCAN+rVV10 single points in our DFT code. The work of separation is from r²SCAN+rVV10 single points on the whole and its two parts, in our DFT code. The free sheet's HSE06 band edges, from our DFT code, with spin–orbit shifts from HSE06 runs with and without the coupling in our DFT code, are placed by the electrostatic potential at the sheet's innermost atoms. The values are the cells' weighted mean. The check against measurements used spin–orbit shifts from r²SCAN+rVV10 in VASP, and wasn't repeated with the shifts that are used here.", "check_against_measurements": {"summary": "Against published spectra of 18 monolayers on clean conductors (such as those of Bruix et al.), hole barriers were 0.20 eV off (root mean square, and 0.64 at worst), and the change from one channel to another 0.13 eV off, while three monolayer transistors' electron barriers (Xing et al. and Liu et al.) were 0.16 to 0.63 eV under the calculated ones. The change from one contact to another is much less sure: in those spectra it was 0.23 eV off, no better than predicting no change (0.20), and in devices, mostly of thicker flakes that were calculated as one sheet, it was 0.34 eV off against 0.42, a gain that rests on one laboratory's series, with only 5 of 14 large calculated changes measured at half their size or more. One more measured contact gave no result, as its relaxation didn't settle. A later comparison, with one spectrum each of MoSSe, WSSe, PtTe₂, phosphorene, arsenene and PbI₂ (such as that of Sakano et al.), was worse: their hole barriers were 0.38 eV off (0.73 for phosphorene), and a change of channel 0.41 eV, against 0.73 for predicting none. Beyond those, only the dichalcogenides of Mo and W, PtSe₂, InSe and GaSe were compared. The other properties, the metallic compounds and most of the other contacts weren't.", "properties": {"electron barrier": {"bar": "missed, with an error of 0.23 eV in a change of contact in spectra, against 0.20 for predicting no change, though it met the bar in devices and, over all the spectra, for a change of channel", "least_change_taken_as_resolved": "0.45 eV"}, "hole barrier": {"bar": "missed, with an error of 0.23 eV in a change of contact in spectra, against 0.20 for predicting no change, though it met the bar in devices and, over all the spectra, for a change of channel", "least_change_taken_as_resolved": "0.45 eV"}}, "failed": {"a barrier's change between two contacts, against spectra": "an error in a change of 0.23 eV, against a bar of 0.40 and 0.20 for predicting no change, though it beat that against devices"}}, "limits": "This is an ideal, clean and static contact to an undoped sheet, unlike a metal that is evaporated straight onto one. The free sheet's edges are moved rigidly, which leaves out the contact's screening of the gap and the mixing of their states. Barriers read from transistors can be far lower. Only pure Fe, Co and Ni have spin, and no charge density wave is looked for, though a contact's free top layer can relax into one. The sheet can shift one thin slab's work function by up to about 0.3 eV.", "caution": "Some of these results are doubtful; see the notes after them.", "definitions": "The electron barrier is the sheet's conduction edge less the Fermi level, and the hole barrier the Fermi level less its valence edge. The spacing is between the two facing planes of atoms. The work of separation parts the two without letting either relax.", "free_sheet": {"structure": "matlockite type", "lattice_A": [3.984, 3.984], "ionisation_energy_eV": 6.767, "electron_affinity_eV": 4.824}, "values": {"electron_barrier_eV": -0.558, "hole_barrier_eV": 2.502, "work_function_of_slab_underside_eV": 5.043, "vacuum_level_change_on_adding_sheet_eV": -0.76, "rigid_work_of_separation_J_per_m2": 0.842, "spacing_between_outer_planes_A": 2.345}, "cells": [{"contact_thickness": "5 planes", "contact_strains": [0.0082, 0.0082], "area_A2": 79.38, "weight": 0.5, "values": {"electron_barrier_eV": -0.553, "hole_barrier_eV": 2.496, "work_function_of_slab_underside_eV": 5.052, "vacuum_level_change_on_adding_sheet_eV": -0.761, "rigid_work_of_separation_J_per_m2": 0.837, "spacing_between_outer_planes_A": 2.351}, "largest_force_eV_per_A": 0.024, "structure_from_learned_potential": {"cell_A": [[3.984, 7.969, 0.0], [-7.969, 3.984, 0.0], [0.0, 0.0, 29.347]], "symbols": ["Bi", "I", "Bi", "O", "O", "I", "Bi", "I", "Bi", "O", "O", "I", "Bi", "I", "Bi", "O", "O", "I", "Bi", "I", "Bi", "O", "O", "I", "Bi", "I", "Bi", "O", "O", "I", "Ni", "Ni", "Ni", "Ni", "Ni", "Ni", "Ni", "Ni", "Ni", "Ni", "Ni", "Ni", "Ni", "Ni", "Ni", "Ni", "Ni", "Ni", "Ni", "Ni", "Ni", "Ni", "Ni", "Ni", "Ni", "Ni", "Ni", "Ni", "Ni", "Ni", "Ni", "Ni", "Ni", "Ni", "Ni", "Ni", "Ni", "Ni", "Ni", "Ni", "Ni", "Ni", "Ni", "Ni", "Ni", "Ni", "Ni", "Ni", "Ni", "Ni", "Ni", "Ni", "Ni", "Ni", "Ni", "Ni", "Ni", "Ni", "Ni", "Ni", "Ni", "Ni", "Ni", "Ni", "Ni"], "positions_A": [[-3.821, 11.165, 20.475], [-1.832, 13.15, 22.336], [-1.832, 13.154, 18.014], [-3.834, 13.148, 19.223], [-1.826, 11.152, 19.223], [-3.772, 11.108, 16.044], [-3.824, 15.146, 20.473], [-1.831, 17.13, 22.344], [-1.842, 17.137, 18.049], [-3.831, 17.142, 19.227], [-1.836, 15.155, 19.221], [-3.877, 15.096, 16.046], [0.16, 7.179, 20.489], [2.155, 9.165, 22.346], [2.152, 9.162, 18.051], [0.169, 9.164, 19.23], [2.146, 7.168, 19.226], [0.165, 7.185, 15.769], [0.162, 11.17, 20.475], [2.149, 13.15, 22.347], [2.15, 13.163, 18.046], [0.172, 13.158, 19.223], [2.153, 11.161, 19.208], [0.216, 11.214, 16.043], [0.158, 15.149, 20.472], [2.152, 17.138, 22.345], [2.161, 17.143, 18.05], [0.162, 17.139, 19.211], [2.16, 15.154, 19.224], [0.112, 15.199, 16.053], [-4.644, 3.059, 13.72], [-5.82, 5.208, 13.664], [-0.001, 0.044, 13.725], [-1.211, 2.154, 13.762], [-2.463, 4.275, 13.76], [-3.671, 6.39, 13.722], [-4.888, 8.567, 13.759], [0.969, 3.375, 13.723], [-0.331, 5.49, 13.753], [-1.552, 7.686, 13.755], [-2.77, 9.817, 13.761], [1.865, 6.715, 13.753], [0.639, 8.909, 13.757], [-1.077, 9.348, 12.068], [-6.289, 3.516, 12.044], [-4.457, 10.258, 12.067], [2.3, 8.433, 12.07], [-2.902, 2.59, 12.068], [-4.128, 4.746, 12.044], [-5.358, 6.904, 12.044], [0.452, 1.69, 12.045], [-0.775, 3.843, 12.068], [-1.991, 5.971, 12.068], [-3.204, 8.13, 12.067], [1.385, 5.056, 12.067], [0.155, 7.203, 12.059], [-1.532, 7.662, 10.354], [-2.758, 9.808, 10.354], [-4.904, 8.582, 10.354], [1.839, 6.743, 10.354], [0.613, 8.888, 10.354], [-4.598, 3.065, 10.354], [-5.823, 5.21, 10.354], [0.0, 0.0, 10.354], [-1.226, 2.146, 10.354], [-2.452, 4.291, 10.354], [-3.678, 6.436, 10.354], [0.92, 3.372, 10.354], [-0.306, 5.517, 10.354], [-1.992, 5.977, 8.646], [-3.218, 8.122, 8.646], [-5.364, 6.896, 8.646], [1.379, 5.057, 8.646], [0.153, 7.203, 8.646], [-1.073, 9.348, 8.646], [-6.283, 3.525, 8.646], [-4.444, 10.268, 8.646], [2.299, 8.429, 8.646], [-2.912, 2.605, 8.646], [-4.138, 4.751, 8.646], [0.46, 1.686, 8.646], [-0.766, 3.831, 8.646], [-2.452, 4.291, 7.0], [-3.678, 6.436, 7.0], [-5.823, 5.21, 7.0], [0.92, 3.372, 7.0], [-0.306, 5.517, 7.0], [-1.532, 7.662, 7.0], [-2.758, 9.808, 7.0], [-4.904, 8.582, 7.0], [1.839, 6.743, 7.0], [0.613, 8.888, 7.0], [-4.598, 3.065, 7.0], [0.0, 0.0, 7.0], [-1.226, 2.146, 7.0]]}, "structure_after_dft": {"cell_A": [[3.984, 7.969, 0.0], [-7.969, 3.984, 0.0], [0.0, 0.0, 29.347]], "symbols": ["Bi", "I", "Bi", "O", "O", "I", "Bi", "I", "Bi", "O", "O", "I", "Bi", "I", "Bi", "O", "O", "I", "Bi", "I", "Bi", "O", "O", "I", "Bi", "I", "Bi", "O", "O", "I", "Ni", "Ni", "Ni", "Ni", "Ni", "Ni", "Ni", "Ni", "Ni", "Ni", "Ni", "Ni", "Ni", "Ni", "Ni", "Ni", "Ni", "Ni", "Ni", "Ni", "Ni", "Ni", "Ni", "Ni", "Ni", "Ni", "Ni", "Ni", "Ni", "Ni", "Ni", "Ni", "Ni", "Ni", "Ni", "Ni", "Ni", "Ni", "Ni", "Ni", "Ni", "Ni", "Ni", "Ni", "Ni", "Ni", "Ni", "Ni", "Ni", "Ni", "Ni", "Ni", "Ni", "Ni", "Ni", "Ni", "Ni", "Ni", "Ni", "Ni", "Ni", "Ni", "Ni", "Ni", "Ni"], "positions_A": [[-3.819, 11.153, 20.49], [-1.834, 13.152, 22.327], [-1.834, 13.15, 18.028], [-3.838, 13.14, 19.258], [-1.824, 11.147, 19.259], [-3.794, 11.139, 16.146], [-3.832, 15.136, 20.49], [-1.835, 17.133, 22.339], [-1.854, 17.133, 18.056], [-3.835, 17.147, 19.258], [-1.845, 15.156, 19.258], [-3.843, 15.113, 16.153], [0.158, 7.175, 20.511], [2.153, 9.166, 22.339], [2.155, 9.148, 18.058], [0.169, 9.157, 19.256], [2.14, 7.165, 19.257], [0.157, 7.18, 15.89], [0.165, 11.166, 20.49], [2.148, 13.153, 22.338], [2.147, 13.171, 18.055], [0.171, 13.161, 19.259], [2.151, 11.158, 19.234], [0.176, 11.191, 16.153], [0.151, 15.149, 20.489], [2.152, 17.139, 22.339], [2.169, 17.14, 18.057], [0.158, 17.136, 19.234], [2.161, 15.154, 19.257], [0.128, 15.158, 16.16], [-4.626, 3.063, 13.764], [-5.823, 5.21, 13.696], [-0.003, 0.03, 13.763], [-1.229, 2.146, 13.742], [-2.449, 4.291, 13.739], [-3.675, 6.409, 13.764], [-4.904, 8.584, 13.738], [0.949, 3.376, 13.764], [-0.322, 5.5, 13.758], [-1.547, 7.677, 13.758], [-2.759, 9.804, 13.744], [1.855, 6.728, 13.759], [0.627, 8.903, 13.758], [-1.077, 9.357, 12.076], [-6.275, 3.523, 12.07], [-4.461, 10.261, 12.081], [2.308, 8.432, 12.076], [-2.905, 2.589, 12.082], [-4.136, 4.758, 12.069], [-5.371, 6.898, 12.069], [0.458, 1.678, 12.07], [-0.773, 3.848, 12.081], [-2.002, 5.974, 12.076], [-3.202, 8.129, 12.081], [1.382, 5.048, 12.076], [0.153, 7.203, 12.076], [-1.532, 7.662, 10.349], [-2.758, 9.808, 10.349], [-4.904, 8.582, 10.349], [1.839, 6.743, 10.349], [0.613, 8.888, 10.349], [-4.598, 3.065, 10.349], [-5.823, 5.21, 10.349], [0.0, 0.0, 10.349], [-1.226, 2.146, 10.349], [-2.452, 4.291, 10.349], [-3.678, 6.436, 10.349], [0.92, 3.372, 10.349], [-0.306, 5.517, 10.349], [-1.992, 5.977, 8.609], [-3.218, 8.122, 8.609], [-5.364, 6.896, 8.609], [1.379, 5.057, 8.609], [0.153, 7.203, 8.609], [-1.073, 9.348, 8.609], [-6.283, 3.525, 8.609], [-4.444, 10.268, 8.609], [2.299, 8.429, 8.609], [-2.912, 2.605, 8.609], [-4.138, 4.751, 8.609], [0.46, 1.686, 8.609], [-0.766, 3.831, 8.609], [-2.452, 4.291, 6.958], [-3.678, 6.436, 6.958], [-5.823, 5.21, 6.958], [0.92, 3.372, 6.958], [-0.306, 5.517, 6.958], [-1.532, 7.662, 6.958], [-2.758, 9.808, 6.958], [-4.904, 8.582, 6.958], [1.839, 6.743, 6.958], [0.613, 8.888, 6.958], [-4.598, 3.065, 6.958], [0.0, 0.0, 6.958], [-1.226, 2.146, 6.958]]}}, {"contact_thickness": "6 planes", "contact_strains": [0.0082, 0.0082], "area_A2": 79.38, "weight": 0.5, "values": {"electron_barrier_eV": -0.564, "hole_barrier_eV": 2.508, "work_function_of_slab_underside_eV": 5.034, "vacuum_level_change_on_adding_sheet_eV": -0.759, "rigid_work_of_separation_J_per_m2": 0.847, "spacing_between_outer_planes_A": 2.338}, "largest_force_eV_per_A": 0.015, "structure_from_learned_potential": {"cell_A": [[3.984, 7.969, 0.0], [-7.969, 3.984, 0.0], [0.0, 0.0, 31.055]], "symbols": ["Bi", "I", "Bi", "O", "O", "I", "Bi", "I", "Bi", "O", "O", "I", "Bi", "I", "Bi", "O", "O", "I", "Bi", "I", "Bi", "O", "O", "I", "Bi", "I", "Bi", "O", "O", "I", "Ni", "Ni", "Ni", "Ni", "Ni", "Ni", "Ni", "Ni", "Ni", "Ni", "Ni", "Ni", "Ni", "Ni", "Ni", "Ni", "Ni", "Ni", "Ni", "Ni", "Ni", "Ni", "Ni", "Ni", "Ni", "Ni", "Ni", "Ni", "Ni", "Ni", "Ni", "Ni", "Ni", "Ni", "Ni", "Ni", "Ni", "Ni", "Ni", "Ni", "Ni", "Ni", "Ni", "Ni", "Ni", "Ni", "Ni", "Ni", "Ni", "Ni", "Ni", "Ni", "Ni", "Ni", "Ni", "Ni", "Ni", "Ni", "Ni", "Ni", "Ni", "Ni", "Ni", "Ni", "Ni", "Ni", "Ni", "Ni", "Ni", "Ni", "Ni", "Ni", "Ni", "Ni", "Ni", "Ni", "Ni", "Ni"], "positions_A": [[-6.286, 11.5, 22.182], [-4.289, 13.49, 24.055], [-4.283, 13.492, 19.758], [-6.281, 13.489, 20.92], [-4.284, 11.504, 20.934], [-6.331, 11.55, 17.753], [-6.279, 15.484, 22.184], [-4.29, 17.471, 24.045], [-4.292, 17.474, 19.723], [-6.292, 17.468, 20.932], [-4.284, 15.471, 20.931], [-6.229, 15.429, 17.756], [-2.299, 7.513, 22.182], [-0.305, 9.499, 24.055], [-0.316, 9.504, 19.758], [-2.306, 9.51, 20.935], [-0.311, 7.522, 20.93], [-2.349, 7.46, 17.755], [-2.299, 11.5, 22.198], [-0.302, 13.486, 24.054], [-0.305, 13.48, 19.758], [-2.288, 13.483, 20.937], [-0.311, 11.487, 20.935], [-2.291, 11.494, 17.477], [-2.297, 15.488, 22.182], [-0.309, 17.47, 24.055], [-0.309, 17.483, 19.756], [-2.287, 17.479, 20.931], [-0.305, 15.481, 20.915], [-2.242, 15.531, 17.753], [-4.572, 3.038, 15.461], [-5.797, 5.23, 15.46], [-0.02, 0.024, 15.462], [-1.237, 2.156, 15.464], [-2.452, 4.337, 15.43], [-3.665, 6.446, 15.467], [-4.916, 8.566, 15.47], [0.875, 3.363, 15.428], [-0.302, 5.514, 15.371], [-1.485, 7.664, 15.431], [-2.782, 9.782, 15.461], [1.845, 6.697, 15.429], [0.627, 8.876, 15.467], [-1.067, 9.346, 13.776], [-6.281, 3.523, 13.766], [-4.443, 10.262, 13.777], [2.313, 8.437, 13.775], [-2.925, 2.596, 13.775], [-4.136, 4.756, 13.776], [-5.354, 6.882, 13.775], [0.456, 1.684, 13.775], [-0.77, 3.822, 13.751], [-1.999, 5.982, 13.752], [-3.227, 8.134, 13.776], [1.39, 5.052, 13.752], [0.159, 7.211, 13.752], [-1.532, 7.662, 12.061], [-2.758, 9.808, 12.061], [-4.904, 8.582, 12.061], [1.839, 6.743, 12.061], [0.613, 8.888, 12.061], [-4.598, 3.065, 12.061], [-5.823, 5.21, 12.061], [0.0, 0.0, 12.061], [-1.226, 2.146, 12.061], [-2.452, 4.291, 12.061], [-3.678, 6.436, 12.061], [0.92, 3.372, 12.061], [-0.306, 5.517, 12.061], [-1.992, 5.977, 10.353], [-3.218, 8.122, 10.353], [-5.364, 6.896, 10.353], [1.379, 5.057, 10.353], [0.153, 7.203, 10.353], [-1.073, 9.348, 10.353], [-6.283, 3.525, 10.353], [-4.444, 10.268, 10.353], [2.299, 8.429, 10.353], [-2.912, 2.605, 10.353], [-4.138, 4.751, 10.353], [0.46, 1.686, 10.353], [-0.766, 3.831, 10.353], [-2.452, 4.291, 8.646], [-3.678, 6.436, 8.646], [-5.823, 5.21, 8.646], [0.92, 3.372, 8.646], [-0.306, 5.517, 8.646], [-1.532, 7.662, 8.646], [-2.758, 9.808, 8.646], [-4.904, 8.582, 8.646], [1.839, 6.743, 8.646], [0.613, 8.888, 8.646], [-4.598, 3.065, 8.646], [0.0, 0.0, 8.646], [-1.226, 2.146, 8.646], [-2.912, 2.605, 7.0], [-4.138, 4.751, 7.0], [-6.283, 3.525, 7.0], [0.46, 1.686, 7.0], [-0.766, 3.831, 7.0], [-1.992, 5.977, 7.0], [-3.218, 8.122, 7.0], [-5.364, 6.896, 7.0], [1.379, 5.057, 7.0], [0.153, 7.203, 7.0], [-1.073, 9.348, 7.0], [-4.444, 10.268, 7.0], [2.299, 8.429, 7.0]]}, "structure_after_dft": {"cell_A": [[3.984, 7.969, 0.0], [-7.969, 3.984, 0.0], [0.0, 0.0, 31.055]], "symbols": ["Bi", "I", "Bi", "O", "O", "I", "Bi", "I", "Bi", "O", "O", "I", "Bi", "I", "Bi", "O", "O", "I", "Bi", "I", "Bi", "O", "O", "I", "Bi", "I", "Bi", "O", "O", "I", "Ni", "Ni", "Ni", "Ni", "Ni", "Ni", "Ni", "Ni", "Ni", "Ni", "Ni", "Ni", "Ni", "Ni", "Ni", "Ni", "Ni", "Ni", "Ni", "Ni", "Ni", "Ni", "Ni", "Ni", "Ni", "Ni", "Ni", "Ni", "Ni", "Ni", "Ni", "Ni", "Ni", "Ni", "Ni", "Ni", "Ni", "Ni", "Ni", "Ni", "Ni", "Ni", "Ni", "Ni", "Ni", "Ni", "Ni", "Ni", "Ni", "Ni", "Ni", "Ni", "Ni", "Ni", "Ni", "Ni", "Ni", "Ni", "Ni", "Ni", "Ni", "Ni", "Ni", "Ni", "Ni", "Ni", "Ni", "Ni", "Ni", "Ni", "Ni", "Ni", "Ni", "Ni", "Ni", "Ni", "Ni", "Ni"], "positions_A": [[-6.292, 11.503, 22.183], [-4.291, 13.491, 24.03], [-4.271, 13.491, 19.751], [-6.284, 13.488, 20.928], [-4.282, 11.505, 20.952], [-6.314, 11.514, 17.85], [-6.276, 15.473, 22.183], [-4.292, 17.473, 24.02], [-4.292, 17.473, 19.725], [-6.296, 17.462, 20.952], [-4.282, 15.468, 20.952], [-6.254, 15.462, 17.851], [-2.307, 7.503, 22.183], [-0.309, 9.501, 24.03], [-0.329, 9.501, 19.751], [-2.309, 9.514, 20.952], [-0.318, 7.523, 20.952], [-2.318, 7.481, 17.85], [-2.3, 11.496, 22.207], [-0.305, 13.487, 24.03], [-0.305, 13.467, 19.751], [-2.29, 13.478, 20.952], [-0.318, 11.486, 20.952], [-2.299, 11.496, 17.59], [-2.293, 15.488, 22.183], [-0.31, 17.474, 24.03], [-0.31, 17.494, 19.751], [-2.288, 17.483, 20.951], [-0.308, 15.48, 20.928], [-2.282, 15.51, 17.85], [-4.584, 3.05, 15.468], [-5.809, 5.224, 15.468], [-0.014, 0.015, 15.468], [-1.225, 2.143, 15.452], [-2.454, 4.318, 15.472], [-3.681, 6.435, 15.453], [-4.901, 8.583, 15.453], [0.892, 3.37, 15.472], [-0.307, 5.517, 15.408], [-1.506, 7.664, 15.472], [-2.774, 9.794, 15.468], [1.84, 6.716, 15.472], [0.612, 8.892, 15.453], [-1.068, 9.34, 13.787], [-6.283, 3.525, 13.786], [-4.453, 10.263, 13.787], [2.315, 8.435, 13.791], [-2.928, 2.598, 13.791], [-4.129, 4.755, 13.787], [-5.357, 6.88, 13.791], [0.456, 1.694, 13.787], [-0.758, 3.829, 13.78], [-1.994, 5.969, 13.78], [-3.225, 8.138, 13.791], [1.381, 5.065, 13.78], [0.145, 7.204, 13.78], [-1.532, 7.662, 12.064], [-2.758, 9.808, 12.064], [-4.904, 8.582, 12.064], [1.839, 6.743, 12.064], [0.613, 8.888, 12.064], [-4.598, 3.065, 12.064], [-5.823, 5.21, 12.064], [0.0, 0.0, 12.064], [-1.226, 2.146, 12.064], [-2.452, 4.291, 12.064], [-3.678, 6.436, 12.064], [0.92, 3.372, 12.064], [-0.306, 5.517, 12.064], [-1.992, 5.977, 10.35], [-3.218, 8.122, 10.35], [-5.364, 6.896, 10.35], [1.379, 5.057, 10.35], [0.153, 7.203, 10.35], [-1.073, 9.348, 10.35], [-6.283, 3.525, 10.35], [-4.444, 10.268, 10.35], [2.299, 8.429, 10.35], [-2.912, 2.605, 10.35], [-4.138, 4.751, 10.35], [0.46, 1.686, 10.35], [-0.766, 3.831, 10.35], [-2.452, 4.291, 8.616], [-3.678, 6.436, 8.616], [-5.823, 5.21, 8.616], [0.92, 3.372, 8.616], [-0.306, 5.517, 8.616], [-1.532, 7.662, 8.616], [-2.758, 9.808, 8.616], [-4.904, 8.582, 8.616], [1.839, 6.743, 8.616], [0.613, 8.888, 8.616], [-4.598, 3.065, 8.616], [0.0, 0.0, 8.616], [-1.226, 2.146, 8.616], [-2.912, 2.605, 6.967], [-4.138, 4.751, 6.967], [-6.283, 3.525, 6.967], [0.46, 1.686, 6.967], [-0.766, 3.831, 6.967], [-1.992, 5.977, 6.967], [-3.218, 8.122, 6.967], [-5.364, 6.896, 6.967], [1.379, 5.057, 6.967], [0.153, 7.203, 6.967], [-1.073, 9.348, 6.967], [-4.444, 10.268, 6.967], [2.299, 8.429, 6.967]]}}], "notes_on_the_results": {"notes": ["in the slab's own method the sheet's conduction edge lies at −0.40 eV from the Fermi level, so with 0.1 eV of smearing electrons enter that band and hold the Fermi level there; the electron barrier uses HSE06's edge with its spin–orbit shift, which lies at −0.16 eV from that one", "a negative electron barrier means that there is none, and its size is overstated, by up to 0.16 eV, since in the slab's own method, which has no spin–orbit coupling, that band begins to fill so much later", "some of the sheet's atoms lie about a bond's length from the contact's, so mixed states may lie in its gap"]}, "run_times": ["starting structure from the learned potential PET-MAD, 2 runs (95 to 108 atoms): 69 to 78 s each on 16 vCPUs (AMD EPYC).", "r²SCAN+rVV10 relaxation in our DFT code, 2 runs (95 to 108 atoms): 859 to 3,171 s each on 60 vCPUs (AMD EPYC, Intel Xeon).", "r²SCAN+rVV10 single point in our DFT code, 2 runs (95 to 108 atoms): 1,592 to 2,891 s each on 60 vCPUs (AMD EPYC).", "r²SCAN+rVV10 single points on the whole and its two parts in our DFT code, 2 runs (95 to 108 atoms): 600 to 2,598 s each on 60 vCPUs (AMD EPYC, Intel Xeon).", "HSE06 run on the free sheet of BiOI for its spin–orbit shifts, without the coupling, started from r²SCAN, in our DFT code (6 atoms): 30 s on 16 vCPUs (Intel Xeon).", "HSE06 run on the free sheet of BiOI for its spin–orbit shifts, with the coupling, started from r²SCAN, in our DFT code (6 atoms): 369 s on 16 vCPUs (Intel Xeon)."]}